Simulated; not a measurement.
{"material": "amorphous SiO₂/largely crystalline HfO₂ with an oxide layer of 75% Zr and 25% Mg", "family": "dipole layers between amorphous silica and largely crystalline hafnia", "design": {"dopant": "Mg", "codopant": "Zr", "share": 75}, "added_cations_1e14_per_cm2": {"Mg": 1.81, "Zr": 5.44}, "method": "Learned potentials made this structure. NEP89 quenched the two films, and PET-MAD relaxed them, and then, with every mass set to 25 u, melted the middle of the stack at 5000 K, held it at 3200 K for 4.5 ps, cooled it to 1400 K in 9 ps and then to 100 K, and relaxed it. r²SCAN at 500 eV (PAW, Γ point, dipole correction) then relaxed it for up to 12 steps, towards 0.12 eV/Å. Atoms tagged 0 stayed where the potentials put them, and those tagged 2 moved as one body. The undoped stacks' and crystalline oxides' values were calculated beforehand in the DFT code, with the same PAW files. A threshold shift is the vacuum step of a blank, which is the same stack with a layer of HfO₂, less this stack's.", "check_against_measurements": "This method missed its check: for six elements, differences between mean shifts were 0.32 V off, where 0.25 was allowed and predicting no change gives 0.44. That supports a large change's direction, and not its size. The other quantities are unchecked. No measured shift was compared for Zr.", "limits": "There is no silicon channel, gate metal or fixed charge, and the layer was put at the interface by hand. The potentials have no explicit long-range electrostatics. PET-MAD's energies favour large dipoles more than r²SCAN's do, so it probably exaggerates differences between layers. The slab's free faces can set its gap. The melt's height is fixed by an assumed volume for each oxide, which the added thickness mostly repeats.", "note": "This is one small glass. Its step scatters from glass to glass by 0.6 to 1.2 V, depending on the layer, so only the mean of many is a prediction. A state's shares are as the DFT code divides it among the atoms, and another division would give other shares.", "zero_of_the_shifts": "The blank only adds HfO₂ to HfO₂, which should shift nothing, yet its vacuum step lies 0.26 ± 0.05 V from that of the stack with no layer, for an unknown cause. So the zero of these shifts is unsure by about that much, and those from the blank were mostly more negative than the measured ones. This layer's mean shift is negative from the blank and positive from the stack with no layer, so the calculation doesn't show which way it moves a threshold.", "threshold_shift_of_all_cells_V": {"mean": -0.092, "standard_error": 0.061, "cells": 128, "mean_from_the_stack_with_no_layer": 0.173}, "r2SCAN": {"vacuum_step_hafnia_less_silica_eV": -1.974, "slab_gap_eV": 3.62, "highest_filled_state_shares": {"O": 0.95, "Si": 0.01, "Hf": 0.01, "Mg": 0.0, "Zr": 0.03}, "lowest_empty_state_shares": {"O": 0.4, "Si": 0.0, "Hf": 0.52, "Mg": 0.0, "Zr": 0.08}, "threshold_shift_V": 0.294, "largest_force_left_eV_per_angstrom": 0.112, "dopants": {"Mg": {"effective_coordination_number": 3.8, "oxygen_bond_angstrom": 1.97, "share_of_its_oxygens_on_Si": 0.62, "share_of_its_oxygens_on_Hf": 0.5}, "Zr": {"effective_coordination_number": 4.68, "oxygen_bond_angstrom": 2.049, "share_of_its_oxygens_on_Si": 0.19, "share_of_its_oxygens_on_Hf": 0.65}}, "Si_O_Si_bridges": 43, "oxygens_on_one_Si": 10, "O_O_bonds": 0}, "structure_from_the_learned_potentials": {"cell_angstrom": [10.5, 10.5, 29.0], "elements": "O O Si O O Si O Si Si O O O Si O O O O O O O O O O Si O O O O O Si Si O Si Si O O O O Si O O O O Si Si O Si Si Si O O Si Si O Si O O O Si O O O Si O Si O O Si O O O Si O O Hf O O O Hf O Hf O O O O O O Hf O O Hf O O O O O Hf O Hf O Hf O Hf O Hf Hf O Hf Hf Hf O Hf O O Hf O O Hf O Hf O Hf O O O O O O O O Hf Hf O Hf O O O O Hf O Hf O O O O O O O Mg O Zr Zr O O O Zr O Mg Zr Zr O O Zr O O O", "tags": "1011100100000111101111000110011001011110001000101000001011010010000110101212212112111221121111211222112222122221212121221122122111121112222112121111111111111111111111", "positions_angstrom": [[6.869, 6.7, 11.123], [4.267, 9.809, 8.758], [2.348, 2.687, 10.531], [2.12, 0.123, 12.542], [0.838, 2.684, 11.19], [1.011, 0.326, 6.71], [6.202, 9.382, 6.837], [6.552, 1.181, 14.261], [4.406, 6.244, 7.179], [1.91, 1.123, 5.609], [3.037, 5.492, 7.57], [6.726, 3.792, 5.149], [10.164, 8.204, 6.598], [1.201, 6.625, 9.942], [0.658, 0.842, 15.362], [3.339, 2.789, 11.78], [9.325, 4.262, 10.632], [7.624, 4.59, 7.568], [1.856, 9.425, 10.33], [5.766, 1.316, 15.666], [5.449, 1.166, 13.042], [2.806, 1.297, 9.83], [8.337, 10.475, 7.828], [10.288, 6.881, 9.139], [7.386, 8.302, 8.876], [2.182, 3.858, 9.377], [7.7, 9.124, 11.467], [5.408, 3.419, 7.431], [9.9, 5.67, 8.133], [1.238, 9.488, 11.86], [6.999, 6.259, 12.691], [10.489, 1.35, 7.416], [3.357, 1.663, 6.136], [1.703, 6.557, 11.503], [8.288, 2.269, 6.496], [0.937, 5.243, 12.086], [3.298, 6.481, 11.86], [4.66, 8.78, 12.199], [7.76, 7.891, 10.417], [9.252, 4.658, 5.646], [2.946, 2.609, 7.417], [0.332, 9.541, 5.984], [3.623, 7.584, 14.392], [2.288, 4.052, 7.745], [7.985, 3.82, 6.177], [8.599, 2.178, 9.132], [8.135, 3.201, 10.269], [4.647, 9.438, 7.216], [2.745, 10.299, 9.287], [0.233, 6.815, 5.963], [1.908, 10.267, 7.935], [6.268, 4.406, 8.421], [8.918, 1.454, 7.734], [4.84, 5.424, 5.813], [8.131, 3.306, 13.016], [10.433, 8.205, 8.212], [5.537, 6.509, 13.403], [6.702, 3.875, 9.862], [7.622, 9.087, 7.491], [9.234, 7.22, 10.308], [4.16, 0.255, 6.363], [5.475, 5.844, 8.388], [0.019, 3.961, 11.744], [4.175, 7.852, 6.969], [10.364, 5.351, 6.601], [8.543, 8.26, 6.438], [1.026, 4.237, 6.744], [4.211, 7.426, 12.868], [7.278, 10.26, 13.899], [4.233, 2.712, 5.219], [7.836, 2.426, 11.662], [5.255, 3.833, 5.835], [4.392, 6.29, 18.945], [6.721, 0.811, 23.79], [9.829, 6.008, 19.436], [6.724, 4.311, 23.8], [1.47, 0.809, 23.791], [3.203, 2.508, 17.294], [2.765, 9.552, 23.422], [2.845, 8.37, 19.667], [7.068, 2.847, 19.819], [9.491, 2.559, 22.031], [4.59, 0.147, 18.1], [7.589, 2.413, 14.224], [8.043, 4.644, 19.407], [9.162, 7.811, 23.843], [6.769, 6.058, 21.838], [2.773, 5.691, 19.857], [5.583, 4.254, 20.228], [6.766, 9.561, 21.833], [4.518, 8.716, 18.704], [0.4, 1.937, 17.802], [0.174, 7.764, 20.239], [8.172, 7.342, 19.48], [6.77, 2.568, 21.837], [9.414, 9.36, 18.493], [3.424, 1.379, 13.28], [1.518, 6.055, 21.838], [2.768, 2.555, 23.424], [6.722, 7.812, 23.792], [1.019, 2.418, 19.648], [0.105, 4.239, 20.204], [8.017, 9.558, 23.417], [4.238, 9.554, 22.031], [0.104, 0.809, 22.317], [8.018, 2.557, 23.421], [5.958, 2.597, 18.136], [8.018, 6.058, 23.424], [2.766, 6.053, 23.426], [0.103, 7.808, 22.318], [3.911, 7.805, 23.849], [6.575, 0.781, 17.477], [3.916, 4.304, 23.85], [8.309, 0.966, 16.638], [5.352, 7.806, 22.321], [1.099, 7.67, 15.46], [4.24, 6.056, 22.038], [7.788, 9.464, 19.887], [1.469, 7.805, 23.794], [0.107, 4.308, 22.321], [2.45, 0.908, 19.652], [1.174, 9.508, 19.549], [9.162, 0.806, 23.842], [9.489, 9.559, 22.025], [9.041, 8.962, 15.7], [3.91, 0.8, 23.844], [1.52, 2.565, 21.837], [1.41, 9.634, 17.541], [2.799, 3.702, 19.692], [0.059, 0.721, 20.257], [8.314, 7.905, 17.278], [5.357, 4.308, 22.325], [3.094, 2.756, 14.654], [4.024, 1.952, 19.089], [6.598, 6.751, 17.355], [4.242, 2.558, 22.037], [1.516, 9.556, 21.835], [9.166, 4.306, 23.844], [5.352, 0.806, 22.319], [5.832, 8.021, 20.17], [10.088, 0.189, 16.861], [1.473, 4.308, 23.799], [6.822, 9.303, 18.115], [9.49, 6.058, 22.035], [5.536, 4.614, 15.684], [3.062, 5.639, 16.396], [7.354, 4.711, 12.899], [8.105, 7.192, 13.448], [6.095, 9.964, 12.164], [9.62, 6.407, 17.453], [1.598, 2.513, 16.016], [4.808, 6.318, 15.818], [9.726, 3.56, 13.114], [10.205, 9.798, 12.355], [0.63, 4.204, 15.839], [2.616, 9.008, 15.732], [1.28, 7.909, 12.312], [4.618, 2.998, 16.0], [8.833, 9.028, 13.536], [6.422, 6.065, 19.401], [1.316, 5.973, 18.6], [4.116, 8.192, 16.862], [1.126, 5.992, 16.464], [7.802, 0.947, 19.393], [5.439, 1.17, 20.308], [3.372, 0.011, 14.855]]}, "structure_after_r2SCAN": {"cell_angstrom": [10.5, 10.5, 29.0], "elements": "O O Si O O Si O Si Si O O O Si O O O O O O O O O O Si O O O O O Si Si O Si Si O O O O Si O O O O Si Si O Si Si Si O O Si Si O Si O O O Si O O O Si O Si O O Si O O O Si O O Hf O O O Hf O Hf O O O O O O Hf O O Hf O O O O O Hf O Hf O Hf O Hf O Hf Hf O Hf Hf Hf O Hf O O Hf O O Hf O Hf O Hf O O O O O O O O Hf Hf O Hf O O O O Hf O Hf O O O O O O O Mg O Zr Zr O O O Zr O Mg Zr Zr O O Zr O O O", "tags": "1011100100000111101111000110011001011110001000101000001011010010000110101212212112111221121111211222112222122221212121221122122111121112222112121111111111111111111111", "positions_angstrom": [[6.855, 6.674, 11.074], [4.267, 9.809, 8.758], [2.317, 2.684, 10.507], [2.074, 0.124, 12.477], [0.813, 2.677, 11.183], [1.011, 0.326, 6.71], [6.202, 9.382, 6.837], [6.492, 1.189, 14.16], [4.406, 6.244, 7.179], [1.91, 1.123, 5.609], [3.037, 5.492, 7.57], [6.726, 3.792, 5.149], [10.164, 8.204, 6.598], [1.202, 6.604, 9.912], [0.512, 0.882, 15.203], [3.324, 2.835, 11.732], [9.311, 4.272, 10.616], [7.624, 4.59, 7.568], [1.862, 9.381, 10.293], [5.642, 1.325, 15.528], [5.406, 1.175, 12.926], [2.789, 1.284, 9.833], [8.337, 10.475, 7.828], [10.288, 6.881, 9.139], [7.386, 8.302, 8.876], [2.147, 3.853, 9.366], [7.672, 9.098, 11.445], [5.408, 3.419, 7.431], [9.9, 5.67, 8.133], [1.216, 9.466, 11.804], [6.968, 6.259, 12.649], [10.489, 1.35, 7.416], [3.357, 1.663, 6.136], [1.696, 6.54, 11.466], [8.288, 2.269, 6.496], [0.924, 5.235, 12.064], [3.294, 6.462, 11.777], [4.61, 8.796, 12.089], [7.756, 7.864, 10.396], [9.252, 4.658, 5.646], [2.946, 2.609, 7.417], [0.332, 9.541, 5.984], [3.54, 7.612, 14.268], [2.288, 4.052, 7.745], [7.985, 3.82, 6.177], [8.599, 2.178, 9.132], [8.128, 3.203, 10.256], [4.647, 9.438, 7.216], [2.745, 10.288, 9.28], [0.233, 6.815, 5.963], [1.908, 10.267, 7.935], [6.268, 4.406, 8.421], [8.918, 1.454, 7.734], [4.84, 5.424, 5.813], [8.094, 3.316, 12.987], [10.433, 8.205, 8.212], [5.507, 6.556, 13.341], [6.693, 3.868, 9.859], [7.622, 9.087, 7.491], [9.239, 7.216, 10.313], [4.16, 0.255, 6.363], [5.475, 5.844, 8.388], [-0.003, 3.96, 11.727], [4.175, 7.852, 6.969], [10.364, 5.351, 6.601], [8.543, 8.26, 6.438], [1.026, 4.237, 6.744], [4.176, 7.442, 12.77], [7.231, 10.276, 13.81], [4.233, 2.712, 5.219], [7.833, 2.417, 11.64], [5.255, 3.833, 5.835], [4.3, 6.362, 18.805], [6.636, 0.913, 23.642], [9.736, 6.086, 19.296], [6.639, 4.412, 23.652], [1.385, 0.911, 23.642], [3.075, 2.549, 17.149], [2.68, 9.653, 23.273], [2.748, 8.43, 19.536], [6.934, 2.904, 19.658], [9.406, 2.66, 21.882], [4.488, 0.187, 18.013], [7.516, 2.43, 14.179], [7.932, 4.706, 19.258], [9.078, 7.912, 23.694], [6.684, 6.159, 21.69], [2.681, 5.771, 19.714], [5.476, 4.334, 20.081], [6.681, 9.662, 21.684], [4.422, 8.758, 18.561], [0.281, 1.973, 17.652], [0.07, 7.854, 20.093], [8.072, 7.401, 19.328], [6.685, 2.669, 21.688], [9.298, 9.42, 18.35], [3.382, 1.391, 13.187], [1.433, 6.157, 21.69], [2.683, 2.656, 23.276], [6.637, 7.914, 23.643], [0.904, 2.496, 19.481], [0.013, 4.322, 20.055], [7.932, 9.659, 23.268], [4.153, 9.655, 21.882], [0.019, 0.91, 22.168], [7.933, 2.658, 23.272], [5.832, 2.645, 17.97], [7.933, 6.159, 23.275], [2.682, 6.154, 23.277], [0.018, 7.909, 22.169], [3.826, 7.906, 23.7], [6.453, 0.817, 17.335], [3.831, 4.405, 23.702], [8.182, 0.99, 16.491], [5.267, 7.907, 22.172], [0.975, 7.712, 15.329], [4.155, 6.157, 21.889], [7.687, 9.52, 19.732], [1.385, 7.906, 23.645], [0.022, 4.41, 22.172], [2.33, 0.981, 19.495], [1.094, 9.592, 19.398], [9.078, 0.907, 23.693], [9.404, 9.661, 21.877], [8.955, 8.999, 15.59], [3.826, 0.901, 23.695], [1.435, 2.666, 21.689], [1.31, 9.682, 17.398], [2.696, 3.782, 19.534], [-0.049, 0.817, 20.114], [8.212, 7.942, 17.138], [5.272, 4.409, 22.176], [2.985, 2.78, 14.522], [3.899, 2.029, 18.924], [6.491, 6.792, 17.218], [4.158, 2.659, 21.889], [1.431, 9.658, 21.686], [9.081, 4.408, 23.696], [5.267, 0.907, 22.17], [5.746, 8.105, 20.034], [9.967, 0.233, 16.714], [1.388, 4.409, 23.65], [6.715, 9.336, 17.958], [9.406, 6.16, 21.886], [5.428, 4.645, 15.57], [2.954, 5.676, 16.271], [7.304, 4.709, 12.858], [8.086, 7.176, 13.402], [6.057, 9.972, 12.061], [9.521, 6.454, 17.317], [1.473, 2.54, 15.853], [4.707, 6.349, 15.702], [9.691, 3.566, 13.094], [10.173, 9.775, 12.252], [0.513, 4.235, 15.715], [2.509, 9.038, 15.6], [1.275, 7.894, 12.273], [4.505, 3.034, 15.867], [8.793, 9.031, 13.44], [6.329, 6.125, 19.261], [1.226, 6.057, 18.462], [3.999, 8.231, 16.733], [1.017, 6.028, 16.328], [7.663, 0.996, 19.242], [5.339, 1.316, 20.169], [3.278, 0.076, 14.8]]}, "run_times": ["melt and quench of 2 cells with the learned potential PET-MAD, 64 runs (166 atoms): 2,265 to 5,915 s each on 4 vCPUs (AMD EPYC, Intel Xeon).", "r²SCAN relaxation, 128 runs (166 atoms): 116 to 1,186 s each on 16 vCPUs (AMD EPYC, Intel Xeon).", "HSE06 single point, 4 runs (166 atoms): 663 to 795 s each on 16 vCPUs (AMD EPYC, Intel Xeon)."]}